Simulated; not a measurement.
{"formula": "C14H6N4O7", "space_group": "P2_1", "property": "relaxed structure and formation energy", "method": {"name": "r²SCAN+rVV10", "program": "dft", "known_error": "On molecular and organic crystals with hydrogen in our tests, none with a Hubbard U, it put 14 formation energies 0.1 eV per atom below their measured enthalpies, and made volumes 5% too small, on average. Its competing phases and elements may have used any of our builds. Put on one zero, their energies agreed within 0.13 meV per atom in nine of ten, but about one magnetic run in fifty ended in another state."}, "notes": ["The hull is built from a list of measured and predicted phases of these elements, in the same method. Most of those were relaxed by a learned potential and then loosely by DFT, which in a few left the potential's cell as it was.", "The cohesive energy is relative to free atoms, and not to free molecules.", "An organic compound can lie far above the hull and still keep, since its bonds change only over high barriers.", "The groups are judged by their atoms' distances, and leave out bonds to metals.", "A label such as C1 counts that element's sites, in the structure's order.", "The formation energy is relative to graphite, H₂ molecules, O₂ molecules and N₂ molecules.", "Our list of phases has no other structure of this formula, so none was compared."], "caution": "Some of these results are doubtful; see the notes after them.", "structure": {"cell": {"a": 8.636, "b": 7.371, "c": 10.409, "beta": 99.28}, "sites": [["C", "2a", 0.0047, 0, 0.2635], ["C", "2a", 0.0109, 0.3487, 0.6575], ["C", "2a", 0.0794, 0.6625, 0.9575], ["C", "2a", 0.0956, 0.8228, 0.4555], ["C", "2a", 0.1119, 0.5306, 0.8522], ["C", "2a", 0.1261, 0.1255, 0.3002], ["C", "2a", 0.2147, 0.9496, 0.4925], ["C", "2a", 0.2224, 0.7512, 0.0355], ["C", "2a", 0.2291, 0.1012, 0.4157], ["C", "2a", 0.285, 0.6876, 0.1614], ["C", "2a", 0.2904, 0.9067, -0.0009], ["C", "2a", 0.4037, 0.7829, 0.2472], ["C", "2a", 0.4027, 1.0098, 0.082], ["C", "2a", 0.4565, 0.9518, 0.2052], ["H", "2a", 0.0868, 0.7044, 0.5156], ["H", "2a", 0.1059, 0.2537, 0.6866], ["H", "2a", 0.1369, 0.2435, 0.2407], ["H", "2a", 0.2965, 0.929, 0.5817], ["H", "2a", 0.3204, 0.2001, 0.447], ["H", "2a", 0.4426, 0.1372, 0.0476], ["O", "2a", 0.0444, 0.1772, 0.0036], ["O", "2a", 0.1229, 0.9054, 0.8039], ["O", "2a", 0.2382, 0.4532, 0.8788], ["O", "2a", 0.3218, 0.0884, 0.8256], ["O", "2a", 0.3478, 0.5366, 0.3342], ["O", "2a", 0.365, 0.4951, 0.61], ["O", "2a", 0.4147, 0.7208, 0.7446], ["N", "2a", 0.2415, 0.9732, 0.8666], ["N", "2a", 0.2526, 0.5352, 0.218], ["N", "2a", 0.4326, 0.5641, 0.71], ["N", "2a", 0.4411, 0.6872, 0.3546]], "relaxed_in": "r²SCAN+rVV10", "before_relaxation": {"source": "a measured one from the Crystallography Open Database", "space_group": "P2_1", "cell": {"a": 8.941, "b": 7.434, "c": 10.686, "beta": 101.27}, "sites": [["C", "2a", 0.0029, 0, 0.2606], ["C", "2a", 0.0115, 0.3519, 0.6627], ["C", "2a", 0.0835, 0.6572, 0.959], ["C", "2a", 0.0941, 0.8259, 0.4491], ["C", "2a", 0.1137, 0.5297, 0.8553], ["C", "2a", 0.1222, 0.1214, 0.2972], ["C", "2a", 0.2095, 0.9479, 0.4866], ["C", "2a", 0.2224, 0.7491, 0.0371], ["C", "2a", 0.2244, 0.096, 0.4118], ["C", "2a", 0.284, 0.6849, 0.1626], ["C", "2a", 0.29, 0.8994, 0.0034], ["C", "2a", 0.4026, 0.7758, 0.2474], ["C", "2a", 0.4036, 0.9999, 0.0874], ["C", "2a", 0.4565, 0.9418, 0.2065], ["H", "2a", 0.076, 0.7184, 0.494], ["H", "2a", 0.087, 0.2764, 0.691], ["H", "2a", 0.128, 0.2224, 0.246], ["H", "2a", 0.281, 0.9364, 0.569], ["H", "2a", 0.303, 0.1814, 0.438], ["H", "2a", 0.441, 0.1064, 0.059], ["O", "2a", 0.0365, 0.1699, 0.0077], ["O", "2a", 0.1283, 0.9056, 0.8079], ["O", "2a", 0.2367, 0.4555, 0.8796], ["O", "2a", 0.3251, 0.0799, 0.8367], ["O", "2a", 0.3449, 0.5344, 0.3323], ["O", "2a", 0.3666, 0.4795, 0.6098], ["O", "2a", 0.4133, 0.7045, 0.7398], ["N", "2a", 0.2439, 0.9681, 0.8729], ["N", "2a", 0.2492, 0.5359, 0.2159], ["N", "2a", 0.4322, 0.5501, 0.7072], ["N", "2a", 0.4399, 0.6816, 0.3529]]}}, "values": {"formation_energy_eV_per_atom": -0.039, "energy_above_hull_meV_per_atom": 572, "cohesive_energy_eV_per_atom": 5.23, "band_gap_eV": 1.7, "gap_is_direct": false, "least_direct_gap_eV": 1.74, "density_g_per_cm3": 1.74, "volume_Å3_per_atom": 10.55, "magnetic_order": "none", "covalent_groups_of_non_metals_per_formula_unit": {"C14H6N4O7": 1}, "dimensions_of_bonding": 0, "is_polar": true, "nearest_neighbours_Å": {"C–H": 1.08, "C–O": 1.21, "O–N": 1.22, "C–N": 1.32, "C–C": 1.36}, "neighbours": {"C1 and C8": "3 C at 1.37 to 1.51 Å", "C2, C4, C6, C7, C9 and C13": "1 H at 1.08 Å and 2 C at 1.36 to 1.41 Å (C–C–C 120 to 121°)", "C3 and C5": "1 O at 1.21 to 1.22 Å and 2 C at 1.46 to 1.52 Å", "C10, C11, C12 and C14": "1 N at 1.32 to 1.46 Å and 2 C at 1.36 to 1.43 Å", "H1, H2, H3, H4, H5 and H6": "1 C at 1.08 Å", "O1 and O3": "1 C at 1.21 to 1.22 Å", "O2, O4, O6 and O7": "1 N at 1.22 to 1.23 Å", "O5": "2 N at 1.35 and 1.37 Å (114° apart)", "N1 and N3": "2 O at 1.22 to 1.23 Å (125° apart) and 1 C at 1.45 to 1.46 Å", "N2 and N4": "1 C at 1.32 Å and 1 O at 1.35 to 1.37 Å (C–N–O 104 to 105°)"}, "lowest_mixture_of_other_formulas": [{"formula": "C3H3O3N3", "space_group": "C2/c", "share_of_atoms": 0.452, "formation_energy_eV_per_atom": -0.711, "structure_is_from": "the Materials Project"}, {"formula": "C", "share_of_atoms": 0.29}, {"formula": "NH4HCO3", "space_group": "Pccn", "share_of_atoms": 0.161, "formation_energy_eV_per_atom": -0.965, "structure_is_from": "the Materials Project"}, {"formula": "CO2", "space_group": "Pa-3", "share_of_atoms": 0.097, "formation_energy_eV_per_atom": -1.384, "structure_is_from": "the Materials Project"}], "energy_above_that_mixture_meV_per_atom": 572}, "measured": ["Measured at 298 K: a = 8.941 Å, b = 7.434 Å, c = 10.686 Å and β = 101.27° (Ramm et al., Acta Crystallographica C, 1993; COD 2001305). The relaxed volume is 6.1% smaller. In the measured cell, the relaxed fractional coordinates put every atom but H within 0.12 Å of its measured place, and every H within 0.28 Å. A measured place of H is often rough, above all where it was found with X-rays, which hardly see H and put it too near the atom that it is bonded to."], "notes_on_the_results": {"notes": ["DFT reaches this structure both by itself and after a learned potential has taken the relaxation's first steps. No distortion of lower symmetry was looked for, except any that an order of spins or orbitals brings, so the crystal may be unstable against one.", "Its volume ends 6% smaller than in the measured structure from which it began. The calculation leaves out thermal and zero-point expansion.", "The strongest bonds, judged by their lengths, form separate C₁₄H₆O₇N₄ groups, and the shortest contact between those is H–O at 2.39 Å. Between atoms other than H it is O–N at 2.74 Å.", "No moments survive from a start with parallel spins.", "The band gap is indirect, from the zone-boundary point k = (0.5, 0, −0.5) to Γ. The least direct gap lies at the zone-boundary point k = (0, 0, 0.5). Here k is in the reciprocal axes of the conventional cell.", "In our tests on crystals of molecules, so narrow a gap in r²SCAN+rVV10 was typically 25 to 40% narrower than HSE06's, which may itself be too narrow."]}, "run_times": {"relaxation_and_ground_state": ["The learned potential PET-MAD, first guess at the structure, which DFT may not use (62 atoms): 26 s on 4 vCPUs (Intel Xeon).", "r²SCAN+rVV10 single point, 2 runs (62 atoms, 18 k-points, spin-polarised): 21 to 24 s each on 16 vCPUs (AMD EPYC).", "r²SCAN+rVV10 relaxation, 4 runs (62 atoms): from 16 s (18 k-points, 2 steps) to 2.1 min (18 k-points, 14 steps) on 16 vCPUs, summing to 3.6 min.", "r²SCAN+rVV10 single point with band energies, 3 runs (62 atoms, 18 k-points): from 19 s (bands at 10 k-points) to 40 s (bands at 44 k-points) on 16 vCPUs, summing to 83 s.", "Together these used 93 vCPU-minutes."]}}